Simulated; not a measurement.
{"formula": "GeP3", "space_group": "Pmm2", "property": "orbital make-up of the electronic states", "method": {"name": "r²SCAN, with Löwdin's projections of the states", "program": "our DFT code", "known_error": "In our tests on 61 crystals, our DFT code and VASP agreed within 0.05 eV on a centre and 1 point on a share nine times in ten, but another choice of orbitals often changes a share by 10 to 60% of itself, and typically moves a centre by 0.1 eV, or by 0.3 for an early metal's d and 0.7 for a metal's p."}, "notes": ["Our DFT code projects the states on free atoms' orbitals, made orthogonal by Löwdin's method, and our own script averages over energy, so counts and shares are approximate.", "A shell's centre is the mean energy of the middle 80% of its filled states, over all its element's atoms, and its marks are the means around their 10% and 90% points. Its count includes its share of the bonds, so a formally empty shell has one too.", "Energies are from the Fermi level, and states are counted down to −17 eV. A shell may have gaps between its marks, so its centre is a mean and needn't be a level. Weight in a distant band can pull a mark far out, and the centre too.", "Densities of states are of both spins, and are converged to about 5%, except beside narrow peaks and in dips. Those at the Fermi level are averaged over about 0.1 eV, so beside a steep edge they take in its tail.", "The rest of the states lies in shells that aren't named, such as most elements' outer s, or in no orbital, as between the atoms."], "caution": "The crystal's structure or ground state is in some doubt; see the notes after the results.", "structure": {"cell": {"a": 3.574, "b": 4.899, "c": 3.927}, "sites": [["Ge", "1a", 0, 0, 0], ["P", "1b", 0, 0.5, 0.1419], ["P", "1c", 0.5, 0, 0.5965], ["P", "1d", 0.5, 0.5, 0.5046]], "relaxed_in": "r²SCAN", "starting_structure": "a calculated one from the Alexandria database"}, "values": {"filled_shells": {"Ge 4s": {"electrons_per_atom": 1.5, "centre_eV": -8.52, "lower_mark_eV": -13.2, "upper_mark_eV": -1.9}, "Ge 4p": {"electrons_per_atom": 2.4, "centre_eV": -4.98, "lower_mark_eV": null, "upper_mark_eV": -1.1}, "P 3p": {"electrons_per_atom": 3.3, "centre_eV": -4.73, "lower_mark_eV": -10.5, "upper_mark_eV": -1.4}}, "states_at_the_fermi_level_per_eV_per_atom": 0.29, "mean_states_per_eV_per_atom_in_ranges_from_the_fermi_level": {"−1.5 to 0 eV": 0.28, "−0.3 to 0 eV": 0.3, "0 to 0.3 eV": 0.26, "0 to 1.5 eV": 0.27}, "shares_at_the_fermi_level_percent": {"P 3p": 56, "Ge 4p": 19, "Ge 4s": 9, "the rest": 16}, "states_at_the_fermi_level_per_eV_per_atom_of_its_element": {"Ge 4s": 0.11, "Ge 4p": 0.22, "P 3p": 0.22}}, "ground_state": {"method": "r²SCAN", "program": "our DFT code", "energy_above_hull_meV_per_atom": 132, "magnetic_order": "none"}, "notes_on_the_results": {"notes": ["Part of Ge 4p lies far down, among the s bands, which pull its lower mark down to −12.3 eV, so that isn't given as a value.", "Within 1.5 eV of the Fermi level the density of states, per eV and atom and averaged over about 0.1 eV, is highest (0.38) at the upper end of that range. Within 1.5 eV of the Fermi level it is lowest (0.22) at +1.00 eV.", "The remaining notes are on the crystal's structure and ground state.", "Another structure of this formula, a measured one (COD 1527464) in space group R-3m, lies 90 meV per atom below the crystal."]}, "run_times": {"this_property": ["Our DFT code, r²SCAN single point with density of states (4 atoms, 630 k-points, 4,284-point k-mesh for the density of states): 41 s on 4 vCPUs (Intel Xeon)."]}}